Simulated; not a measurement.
{"formula": "KSbP2Se6", "space_group": "P2_1", "property": "effective masses", "method": {"name": "r²SCAN+rVV10 without spin–orbit coupling or phonons, as the bare bands' conductivity masses, averaged over each edge's carriers at 300 K", "program": "The DFT code and BoltzTraP2 26.3.1", "known_error": "In our tests against HSE06 with spin–orbit coupling, r²SCAN's mean masses were 8% off for the electrons of 12 semiconductors and 13% off for the holes of nine, which were mostly too light."}, "notes": ["A carrier's mass is the harmonic mean over directions.", "The distance to the next band is the least at one k-point, among the states within 0.1 eV of the edge.", "Spin–orbit coupling on its heavy atoms can change the masses markedly.", "Coordinates of k are in the reciprocal axes of the conventional cell.", "The remaining notes are on the crystal's structure and ground state.", "The gap in r²SCAN+rVV10 is typically 20 to 30% too narrow, by our tests."], "values": {"electron_mass_mₑ": 2.9, "electron_masses_by_direction_mₑ": {"along b": 2.2, "at 26° from [10−1]": 2.8, "at 5° from [101]": 4.4}, "electron_density_of_states_mass_mₑ": 4.9, "effective_density_of_conduction_states_at_300_K_per_cm3": 2.7e+20, "conduction_bottom_at": "near k = (0.33, 0, 0.38)", "distance_to_the_next_conduction_band_eV": 0.0, "hole_mass_mₑ": 2.4, "hole_masses_by_direction_mₑ": {"at 3° from [10−1]": 1.5, "at 18° from [101]": 3.3, "along b": 3.8}, "hole_density_of_states_mass_mₑ": 2.9, "effective_density_of_valence_states_at_300_K_per_cm3": 1.2e+20, "valence_top_at": "zone-boundary point k = (0.5, 0, 0)", "distance_to_the_next_valence_band_eV": 0.02}, "structure": {"cell": {"a": 6.887, "b": 7.966, "c": 10.01, "beta": 91.14}, "sites": [["K", "2a", 0.1908, 0, 0.0034], ["Sb", "2a", 0.3165, 0.7153, 0.4862], ["P", "2a", 0.1917, 0.2957, 0.323], ["P", "2a", 0.2985, 0.5069, 0.1932], ["Se", "2a", 0.0795, 0.7034, 0.7617], ["Se", "2a", 0.0854, 0.7039, 0.2268], ["Se", "2a", 0.1547, 0.4146, 0.5245], ["Se", "2a", 0.3346, 0.4134, -0.0036], ["Se", "2a", 0.417, 0.0978, 0.3225], ["Se", "2a", 0.4352, 0.0854, 0.6929]], "relaxed_in": "r²SCAN+rVV10", "starting_structure": "a measured one from the Crystallography Open Database"}, "ground_state": {"method": "r²SCAN+rVV10", "program": "dft", "energy_above_hull_meV_per_atom": 0, "magnetic_order": "none"}, "run_times": {"this_property": ["r²SCAN+rVV10 single point with band energies, 6 runs (20 atoms, 24 k-points): from 17 s (bands at 14 k-points) to 1.9 min (bands at 320 k-points) on 16 vCPUs (AMD EPYC), summing to 7.3 min.", "r²SCAN+rVV10 single point with band energies (20 atoms, 24 k-points, bands at 2 k-points): 27 s on 4 vCPUs (AMD EPYC).", "BoltzTraP2, band interpolation and Boltzmann transport (20 atoms, 10 bands, 499 irreducible k-points): 25 s on 4 vCPUs (Intel Xeon).", "Together these used 2.0 vCPU-hours."]}}